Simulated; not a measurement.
{"formula": "Zr5NiAs3", "space_group": "P6_3/mcm", "property": "relaxed structure and formation energy", "method": {"name": "r²SCAN", "program": "dft", "known_error": "On compounds other than oxides and halides in our tests, it missed measured formation enthalpies by 0.06 eV per atom and volumes by 1.6% on average. Its competing phases and elements may have used any of our builds. Put on one zero, their energies agreed within 0.13 meV per atom in nine of ten, but about one magnetic run in fifty ended in another state."}, "notes": ["A learned potential took the relaxation's first steps, and DFT finished it. No distortion of lower symmetry was looked for, except any that an order of spins or orbitals brings, so the crystal may be unstable against one.", "The hull is built from a list of measured and predicted phases of these elements, in the same method. Most of those were relaxed by a learned potential and then loosely by DFT, which in a few left the potential's cell as it was.", "In our tests the cohesive energies of 22 transition metals missed by 0.4 eV per atom on average, and a compound carries its elements' errors in proportion.", "The states at the Fermi level are averaged over about 0.1 eV.", "A label such as Zr1 counts that element's sites, in the structure's order.", "The formation energy is relative to ω-Zr (lower in r²SCAN than its usual form), ferromagnetic fcc Ni and black As (not its usual form).", "Our list of phases has no other structure of this formula, so none was compared."], "structure": {"cell": {"a": 8.215, "c": 5.585}, "sites": [["Zr", "4d", "1/3", "2/3", 0], ["Zr", "6g", 0.2649, 0, 0.25], ["Ni", "2b", 0, 0, 0], ["As", "6g", 0.6152, 0, 0.25]], "relaxed_in": "r²SCAN", "before_relaxation": {"source": "a guess, made by putting other elements into another crystal's structure, and relaxing or resizing it with learned potentials", "space_group": "P6_3/mcm", "cell": {"a": 8.186, "c": 5.61}, "sites": [["Zr", "4d", "1/3", "2/3", 0], ["Zr", "6g", 0.2648, 0, 0.25], ["Ni", "2b", 0, 0, 0], ["As", "6g", 0.6137, 0, 0.25]]}}, "values": {"formation_energy_eV_per_atom": -1.0, "energy_above_hull_meV_per_atom": 82, "cohesive_energy_eV_per_atom": 5.64, "band_gap_eV": 0.0, "states_at_fermi_level_per_eV_per_atom": 0.67, "unenhanced_sommerfeld_coefficient_mJ_per_K2_per_mol_of_atoms": 1.58, "density_g_per_cm3": 7.53, "volume_Å3_per_atom": 18.13, "magnetic_order": "none", "dimensions_of_bonding": 3, "is_polar": false, "nearest_neighbours_Å": {"Zr–Ni": 2.59, "Zr–Zr": 2.79, "Zr–As": 2.8}, "neighbours": {"Zr1": "8 Zr (2 at 2.79 and 6 at 3.36 Å) and 6 As at 2.91 Å [ZrAs₆ octahedron, angles 71 to 99°]", "Zr2": "2 Ni at 2.59 Å, 5 As (2 at 2.80, 1 at 2.88 and 2 at 2.96 Å) and 8 Zr (4 at 3.36 and 4 at 3.54 Å)", "Ni": "6 Zr at 2.59 Å and 2 Ni at 2.79 Å", "As": "9 Zr at 2.80 to 2.96 Å"}, "lowest_mixture_of_other_formulas": [{"formula": "Zr3As2", "space_group": "Pnma", "share_of_atoms": 0.556, "formation_energy_eV_per_atom": -1.201, "structure_is_from": "the Materials Project"}, {"formula": "Zr2NiAs", "space_group": "P2_1/m", "share_of_atoms": 0.444, "formation_energy_eV_per_atom": -0.933, "structure_is_by_analogy": true}], "energy_above_that_mixture_meV_per_atom": 82}, "notes_on_the_results": {"notes": ["Through its 6 As, Zr1 shares faces with 8 Zr, edges with 3 Zr, and corners with 18 Zr (Zr–As–Zr 124 to 142°). Through its 5 As, Zr2 shares faces with 4 Zr, edges with 6 Zr, and corners with 16 Zr (Zr–As–Zr 85 to 142°). That count leaves out Ni.", "The relaxed crystal is itself among the listed phases, one built by analogy with a form of Zr₅NiSb₃.", "No lower state came from starting with parallel or opposed spins. The first, coarse run had moments, which died in the relaxation."]}, "run_times": {"relaxation_and_ground_state": ["The learned potential PET-OMat, first guess at the structure, which DFT may not use (18 atoms): 8 s on 4 vCPUs (AMD EPYC).", "r²SCAN single point, 6 runs (18 atoms): from 21 s (200 k-points, light settings) to 42 s (288 k-points, light settings) on 4 vCPUs (Intel Xeon), summing to 3.1 min.", "r²SCAN single point, 8 runs (spin-polarised, light settings): from 14 s (18 atoms, 175 k-points) to 2.5 min (36 atoms, 144 k-points) on 16 vCPUs (Intel Xeon), summing to 8.0 min.", "r²SCAN relaxation, 3 runs (18 atoms): from 18 s to 48 s (both of those: 175 k-points, spin-polarised, 5 steps) on 16 vCPUs, summing to 97 s.", "r²SCAN single point with band energies (18 atoms, 175 k-points, bands at 78 k-points): 25 s on 16 vCPUs (Intel Xeon).", "Together these used 2.9 vCPU-hours."]}}